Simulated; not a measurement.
{"formula": "Na3LiPa2Te6", "space_group": "C2/m", "property": "a calculation that gave no result", "of": {"calculation": "the spins' linear response", "settings": {"transition": "Néel", "functional": "r2SCAN"}}, "method": {"name": "the spins' linear response, for the crystal as relaxed in r²SCAN+rVV10", "program": "dft"}, "notes": ["The remaining notes are on the crystal's structure and ground state.", "Few compounds of Pa have been made, so a missing competing phase is likelier than usual.", "A partly filled 5f shell has several states in r²SCAN, and a calculation can end in one that is up to 0.1 eV per atom above the lowest, with another gap and another ranking of the magnetic orders.", "Spin–orbit coupling, which is left out, splits the 5f bands of protactinium, and may change the band gap markedly.", "With moments on an open 5f shell, the gap in r²SCAN+rVV10 was typically one to two thirds of HSE06's in our tests, both without spin–orbit coupling, which may narrow them.", "r²SCAN+rVV10 can choose the wrong magnetic order, or give one to a crystal that really has none."], "caution": "The crystal's structure or ground state is in some doubt; see the notes after the results.", "structure": {"cell": {"a": 7.703, "b": 13.336, "c": 7.792, "beta": 109.26}, "sites": [["Na", "2a", 0, 0, 0], ["Na", "4g", 0, 0.3338, 0], ["Li", "2d", 0, 0.5, 0.5], ["Pa", "4h", 0, 0.1668, 0.5], ["Te", "4i", 0.242, 0, 0.7367], ["Te", "8j", 0.2466, 0.3319, 0.7351]], "relaxed_in": "r²SCAN+rVV10", "starting_structure": "a calculated one from the Alexandria database"}, "ground_state": {"method": "r²SCAN+rVV10", "program": "dft", "energy_above_hull_meV_per_atom": 4, "magnetic_order": "antiferromagnetic"}, "notes_on_the_results": {"notes": ["The calculation in r²SCAN gave no ordering temperature. The order doesn't hold on the finer mesh, since some of its spins turn over, so there are no values.", "The remaining notes are on the crystal's structure and ground state.", "The ground state's moments on protactinium are the spins alone, without the orbital moments that spin–orbit coupling brings. The real moments on protactinium, and their order, may be quite different, or they may vanish."]}, "run_times": {"this_calculation": ["r²SCAN single point (12 atoms, 36 k-points, spin-polarised, light settings): 1.7 min on 4 vCPUs (Intel Xeon).", "r²SCAN single point with exchange couplings (12 atoms, 84 k-points, spin-polarised): 14 min on 32 vCPUs (Intel Xeon).", "Together these used 7.4 vCPU-hours."]}}